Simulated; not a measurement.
{"material": "amorphous Al₂Zr₂O₇ on monolayer MoTe₂", "family": "amorphous insulators on monolayer channels", "design": {"channel": "MoTe2", "host": "Zr", "guest": "Al", "share": 0.5, "nitrogen": 0}, "what": "one periodic stack of amorphous Al₂Zr₂O₇ and monolayer MoTe₂, with two interfaces", "formula": "Al28Mo12Zr28H8O102Te24", "method": "A stack is periodic, with one perfect trigonal prismatic sheet of 12 formula units between the two faces of a film of the insulator. The film was melted and quenched alone by the learned potential PET-MAD, with every mass set to 25 u, and four hydrogens on each face, which extra anions balance (two H₂O in an oxide). Restraints kept it within 21 Å, the anions apart, and each hydrogen on an anion near its face. That potential, with D3's dispersion, laid the sheet on the film and set the stack's height. Then r²SCAN+rVV10 relaxed its atoms for up to about eight steps at Γ, and r²SCAN at one other k-point lined up the sheet and the film's middle by the potentials at their atoms. The insulator's edges are medians over 6 cells of the glass alone, which PET-MAD quenched and r²SCAN relaxed. They are from PBE0 with 1/ε∞ of exact exchange, in one snapshot of PET-MAD's zero-point and 300 K vibrations. The sheet is cut from the 2H crystal, as r²SCAN+rVV10 relaxes that. Its edges are the free sheet's in HSE06, each moved as spin–orbit coupling moves r²SCAN's. The code is our DFT code, but for the crystal, the spin–orbit shifts and the glass's ε∞, which are VASP's.", "check_against_measurements": {"summary": "This method failed its check, against 20 barriers for holes by photoemission on MoS₂ and WS₂ of one or more layers. A change of insulator was 1.31 eV off (root mean square), where 0.5 was allowed and predicting no change gives 1.28. The values were 1.0 eV off, and the worst, one each of TiO₂ and ZnO, 2.5 eV. Three changes of channel on silica were 0.95 eV off, against 0.57. Six conduction edges by internal photoemission were from 0.4 eV too low to 1.4 eV too high. These figures are from before hydrogen was tethered to the anions in the melt. The channel's gap, which the barrier for electrons subtracts, is unchecked, as are the density, the permittivity and the bonds.", "properties": {}}, "caveats": ["The barriers rest on the dipoles of the film's faces, which the potential and the assumed amount of hydrogen set, and the standard errors leave that out. The potential feels no long-range field, and nothing keeps a film unpolarised. So a stack's barriers are for the film's middle, between faces whose own can differ by 2 eV. An insulator that is grown on a sheet may meet it quite differently, and its screening of the sheet's gap isn't included.", "A stack has a gap if r²SCAN gives it over 0.3 eV at its one k-point. The others are averaged in, and the mean is unsound if they are the majority.", "By our own rule, a cell is partly crystallised if its cations' strongest Bragg peak is over half a perfect crystal's. Glassy ones have 0.15 to 0.4 of it, and some lie between.", "The hybrid's gaps of these glasses can miss those of real films by about 2 eV either way. Silica's is 9.9 eV against a measured 8.9 (Afanas'ev and Stesmans, 2000).", "The quick quench leaves defects in some films, such as molecules of water, or silicon with under four anions."], "this_stack": {"electron_barrier_ev": 1.512, "hole_barrier_ev": 3.448, "r2scan_gap_at_one_k_point_ev": 1.52}, "mean_of_all_stacks": {"electron_barrier_ev": 1.435, "hole_barrier_ev": 3.525, "percent_with_a_gap": 100.0}, "partly_crystallised": false, "strongest_bragg_peak_of_the_cations": 0.168, "closest_pair_across_without_hydrogen": {"atoms": "Te–O", "angstrom": 3.07}, "hydrogens_on_no_anion": 0, "quench_ps": 14.1, "structure_from_learned_potential": {"lattice_angstrom": [[12.271, 0.0, 0.0], [-6.135, 10.627, 0.0], [0.0, 0.0, 24.873]], "sites_fractional": [["Mo", 0.1394, 0.6418, 0.0727], ["Te", 0.8062, 0.3074, 0.0013], ["Te", 0.8064, 0.3087, 0.1458], ["Mo", 0.3075, 0.9748, 0.0738], ["Te", 0.9714, 0.6408, 0.0002], ["Te", 0.9734, 0.6421, 0.145], ["Mo", 0.1402, 0.1421, 0.0737], ["Te", 0.8068, 0.808, 0.9995], ["Te", 0.8057, 0.8079, 0.1441], ["Mo", 0.3064, 0.4745, 0.0722], ["Te", 0.9745, 0.1422, 0.0005], ["Te", 0.9723, 0.1411, 0.1451], ["Mo", 0.4736, 0.8082, 0.0721], ["Te", 0.1386, 0.4747, 0.0005], ["Te", 0.1408, 0.476, 0.1447], ["Mo", 0.471, 0.3061, 0.0745], ["Te", 0.1417, 0.9763, 0.0018], ["Te", 0.1397, 0.9739, 0.1452], ["Mo", 0.6394, 0.6418, 0.0716], ["Te", 0.3061, 0.3066, 0.0008], ["Te", 0.3059, 0.3094, 0.1459], ["Mo", 0.8072, 0.9754, 0.072], ["Te", 0.4726, 0.6411, 0.9994], ["Te", 0.4733, 0.6407, 0.1438], ["Mo", 0.6402, 0.1424, 0.0732], ["Te", 0.3062, 0.8086, 0.0006], ["Te", 0.3075, 0.807, 0.1449], ["Mo", 0.8063, 0.4744, 0.0732], ["Te", 0.4728, 0.1415, 0.0015], ["Te", 0.4737, 0.1411, 0.1465], ["Mo", 0.973, 0.8082, 0.0726], ["Te", 0.6361, 0.4699, 0.0024], ["Te", 0.6398, 0.4769, 0.1445], ["Mo", 0.9731, 0.3084, 0.0733], ["Te", 0.6405, 0.9761, 0.0001], ["Te", 0.6406, 0.9754, 0.1439], ["O", 0.4802, 0.1175, 0.3085], ["O", 0.2742, 0.0445, 0.6929], ["O", 0.4576, 0.8329, 0.4928], ["O", 0.0281, 0.5569, 0.4797], ["Al", 0.3135, 0.9089, 0.5475], ["Al", 0.583, 0.7959, 0.4772], ["Zr", 0.3909, 0.808, 0.7796], ["Al", 0.4352, 0.7438, 0.3038], ["O", 0.4818, 0.0802, 0.6385], ["O", 0.6656, 0.6966, 0.8167], ["O", 0.5411, 0.1567, 0.808], ["O", 0.8551, 0.9808, 0.61], ["O", 0.4901, 0.8087, 0.2413], ["O", 0.0123, 0.4969, 0.5854], ["O", 0.3107, 0.5224, 0.6447], ["O", 0.2565, 0.6335, 0.5504], ["Zr", 0.9487, 0.2831, 0.3671], ["O", 0.0733, 0.9927, 0.5233], ["O", 0.1782, 0.6967, 0.7773], ["O", 0.9133, 0.2852, 0.4458], ["Zr", 0.3094, 0.8923, 0.6658], ["Zr", 0.6637, 0.1612, 0.6775], ["Al", 0.9451, 0.5452, 0.4192], ["Al", 0.128, 0.2186, 0.7137], ["O", 0.8181, 0.847, 0.3763], ["O", 0.0794, 0.072, 0.746], ["Al", 0.9475, 0.0067, 0.3849], ["O", 0.0177, 0.4826, 0.3756], ["O", 0.284, 0.3152, 0.686], ["O", 0.6375, 0.973, 0.6956], ["O", 0.8284, 0.2723, 0.3118], ["Al", 0.7437, 0.4117, 0.5056], ["O", 0.0847, 0.473, 0.7034], ["Al", 0.5207, 0.5754, 0.3771], ["Zr", 0.7356, 0.2969, 0.8023], ["O", 0.7267, 0.5735, 0.8961], ["Zr", 0.2127, 0.5435, 0.3794], ["O", 0.5742, 0.8984, 0.8005], ["O", 0.5015, 0.6654, 0.5249], ["O", 0.6045, 0.7016, 0.4291], ["O", 0.9456, 0.3804, 0.7865], ["O", 0.5872, 0.2858, 0.5048], ["O", 0.4409, 0.424, 0.3409], ["O", 0.1307, 0.1779, 0.8707], ["O", 0.855, 0.0879, 0.3781], ["Zr", 0.1119, 0.7997, 0.8211], ["Al", 0.1467, 0.1388, 0.4759], ["Al", 0.8236, 0.713, 0.4065], ["O", 0.9598, 0.6926, 0.4042], ["O", 0.233, 0.9396, 0.598], ["O", 0.3614, 0.5182, 0.4049], ["Al", 0.394, 0.1634, 0.6504], ["O", 0.0678, 0.9557, 0.3986], ["Zr", 0.574, 0.5493, 0.5524], ["O", 0.765, 0.1663, 0.7518], ["O", 0.2188, 0.0027, 0.8171], ["O", 0.4257, 0.8557, 0.3452], ["O", 0.9172, 0.1871, 0.536], ["O", 0.8796, 0.0133, 0.8215], ["O", 0.1386, 0.3427, 0.3521], ["Zr", 0.6581, 0.4393, 0.682], ["Zr", 0.591, 0.5224, 0.8403], ["O", 0.9795, 0.2078, 0.7049], ["O", 0.4219, 0.4635, 0.8731], ["Zr", 0.7452, 0.9931, 0.7675], ["Al", 0.1939, 0.6606, 0.4888], ["O", 0.5521, 0.7115, 0.3319], ["O", 0.8154, 0.8872, 0.7256], ["O", 0.2793, 0.7042, 0.4258], ["O", 0.0294, 0.8794, 0.8828], ["O", 0.253, 0.071, 0.4638], ["O", 0.7304, 0.3365, 0.7251], ["O", 0.7003, 0.4382, 0.8157], ["Al", 0.8271, 0.5301, 0.8663], ["O", 0.9942, 0.0886, 0.4481], ["Al", 0.278, 0.3263, 0.362], ["Al", 0.623, 0.4395, 0.425], ["O", 0.8469, 0.3977, 0.8747], ["O", 0.3413, 0.6093, 0.773], ["Al", 0.4268, 0.75, 0.5568], ["Zr", 0.4356, 0.1423, 0.4577], ["Al", 0.9585, 0.3506, 0.8588], ["O", 0.7261, 0.9121, 0.5083], ["O", 0.3837, 0.7818, 0.6932], ["O", 0.6742, 0.1139, 0.4897], ["O", 0.4202, 0.9993, 0.4131], ["Zr", 0.2587, 0.3389, 0.8401], ["O", 0.569, 0.8205, 0.6012], ["O", 0.3016, 0.1803, 0.6006], ["O", 0.3438, 0.2601, 0.8013], ["Al", 0.3845, 0.9742, 0.3396], ["O", 0.2551, 0.2701, 0.4291], ["Al", 0.844, 0.707, 0.5384], ["Al", 0.1665, 0.0266, 0.3404], ["O", 0.2324, 0.9369, 0.3273], ["Zr", 0.8154, 0.0897, 0.4674], ["O", 0.7687, 0.6081, 0.7166], ["O", 0.0284, 0.0377, 0.3184], ["O", 0.1236, 0.4286, 0.8561], ["Al", 0.9383, 0.3227, 0.719], ["O", 0.3055, 0.8336, 0.8512], ["O", 0.3849, 0.4417, 0.5567], ["Zr", 0.046, 0.0193, 0.8297], ["O", 0.8168, 0.3466, 0.5422], ["Zr", 0.013, 0.3807, 0.5194], ["Zr", 0.4789, 0.2733, 0.3185], ["O", 0.5307, 0.4998, 0.7504], ["O", 0.5196, 0.4593, 0.4709], ["O", 0.2887, 0.611, 0.3116], ["O", 0.7779, 0.4533, 0.4376], ["Zr", 0.1672, 0.5612, 0.6292], ["O", 0.0952, 0.3545, 0.5961], ["Zr", 0.1106, 0.0021, 0.6022], ["Zr", 0.6856, 0.6968, 0.7385], ["Zr", 0.38, 0.5016, 0.7165], ["O", 0.6066, 0.3774, 0.2648], ["Al", 0.4365, 0.8607, 0.4212], ["O", 0.8581, 0.5483, 0.6392], ["O", 0.1743, 0.4603, 0.4721], ["Zr", 0.2472, 0.3224, 0.6047], ["Al", 0.6622, 0.8204, 0.3784], ["O", 0.1993, 0.3653, 0.7647], ["Zr", 0.3593, 0.1202, 0.7679], ["O", 0.568, 0.4836, 0.6268], ["O", 0.843, 0.193, 0.8642], ["Al", 0.99, 0.7065, 0.6341], ["O", 0.437, 0.052, 0.5256], ["Al", 0.7237, 0.8687, 0.5763], ["O", 0.5411, 0.6931, 0.6978], ["O", 0.3745, 0.8457, 0.5939], ["Al", 0.9747, 0.9132, 0.7211], ["O", 0.7416, 0.543, 0.5313], ["O", 0.9887, 0.7622, 0.5678], ["O", 0.73, 0.7281, 0.5718], ["O", 0.5312, 0.2863, 0.3976], ["O", 0.979, 0.6469, 0.8528], ["Al", 0.8505, 0.4119, 0.6113], ["O", 0.9974, 0.8387, 0.7763], ["O", 0.866, 0.2995, 0.6551], ["Zr", 0.9217, 0.1626, 0.6177], ["O", 0.3803, 0.9534, 0.7476], ["O", 0.6737, 0.3096, 0.6223], ["O", 0.6793, 0.5748, 0.3836], ["O", 0.7155, 0.1102, 0.6071], ["O", 0.8773, 0.7748, 0.4739], ["Zr", 0.1499, 0.5202, 0.7808], ["O", 0.0869, 0.144, 0.6366], ["Al", 0.536, 0.8225, 0.6691], ["O", 0.0081, 0.8581, 0.6616], ["O", 0.6084, 0.905, 0.4159], ["Zr", 0.3201, 0.4208, 0.4796], ["O", 0.2028, 0.8147, 0.4974], ["O", 0.1871, 0.2582, 0.524], ["O", 0.1377, 0.7155, 0.6528], ["O", 0.2773, 0.1904, 0.3297], ["Zr", 0.62, 0.1603, 0.5552], ["Zr", 0.0763, 0.8686, 0.4671], ["O", 0.4901, 0.2602, 0.7032], ["H", 0.6695, 0.3589, 0.2518], ["H", 0.7468, 0.2005, 0.3051], ["H", 0.0307, 0.0918, 0.2901], ["H", 0.5719, 0.8199, 0.2341], ["H", 0.9479, 0.81, 0.8926], ["H", 0.3535, 0.8946, 0.8785], ["H", 0.5327, 0.0739, 0.809], ["H", 0.8629, 0.1267, 0.8557]]}, "structure_after_r2scan": {"lattice_angstrom": [[12.271, 0.0, 0.0], [-6.135, 10.627, 0.0], [0.0, 0.0, 24.873]], "sites_fractional": [["Mo", 0.0635, 0.6612, 0.075], ["Te", 0.7287, 0.3242, 0.0019], ["Te", 0.7295, 0.3245, 0.1471], ["Mo", 0.2334, 0.9912, 0.0759], ["Te", 0.8968, 0.659, 0.0026], ["Te", 0.8963, 0.6572, 0.1481], ["Mo", 0.063, 0.1621, 0.0761], ["Te", 0.7302, 0.8245, 0.0021], ["Te", 0.7288, 0.824, 0.1472], ["Mo", 0.2311, 0.4898, 0.0736], ["Te", 0.8971, 0.1576, 0.0025], ["Te", 0.895, 0.1576, 0.1486], ["Mo", 0.3935, 0.8211, 0.0748], ["Te", 0.0612, 0.4908, 0.0032], ["Te", 0.0631, 0.4908, 0.1457], ["Mo", 0.3917, 0.3207, 0.0753], ["Te", 0.0639, 0.9935, 0.0057], ["Te", 0.0637, 0.9919, 0.147], ["Mo", 0.5613, 0.6604, 0.0745], ["Te", 0.2286, 0.3229, 0.0017], ["Te", 0.2296, 0.3264, 0.1483], ["Mo", 0.7324, 0.9916, 0.0749], ["Te", 0.3959, 0.6577, 0.0008], ["Te", 0.3926, 0.6542, 0.1467], ["Mo", 0.5623, 0.1612, 0.0745], ["Te", 0.2303, 0.8255, 0.0022], ["Te", 0.2308, 0.8237, 0.1486], ["Mo", 0.7318, 0.4915, 0.0748], ["Te", 0.3949, 0.1576, 0.0019], ["Te", 0.3973, 0.1587, 0.1485], ["Mo", 0.894, 0.822, 0.0757], ["Te", 0.5606, 0.4899, 0.0041], ["Te", 0.562, 0.492, 0.1457], ["Mo", 0.8929, 0.3212, 0.0749], ["Te", 0.5628, 0.9913, 0.0035], ["Te", 0.5626, 0.9926, 0.1457], ["O", 0.4982, 0.1185, 0.3088], ["O", 0.2928, 0.0439, 0.6948], ["O", 0.4735, 0.8292, 0.4918], ["O", 0.0446, 0.5552, 0.4795], ["Al", 0.3293, 0.909, 0.5482], ["Al", 0.6002, 0.7925, 0.4763], ["Zr", 0.4037, 0.8015, 0.7807], ["Al", 0.4594, 0.7441, 0.3035], ["O", 0.4955, 0.074, 0.6396], ["O", 0.6734, 0.6649, 0.8195], ["O", 0.5598, 0.1518, 0.8078], ["O", 0.8731, 0.9749, 0.609], ["O", 0.5261, 0.8211, 0.2445], ["O", 0.0284, 0.4922, 0.5845], ["O", 0.3277, 0.5222, 0.6449], ["O", 0.2707, 0.6299, 0.5491], ["Zr", 0.9692, 0.2828, 0.3666], ["O", 0.093, 0.9884, 0.5221], ["O", 0.189, 0.6871, 0.7804], ["O", 0.932, 0.2823, 0.4454], ["Zr", 0.3254, 0.8904, 0.6668], ["Zr", 0.6784, 0.1534, 0.6751], ["Al", 0.9642, 0.5449, 0.4183], ["Al", 0.1444, 0.2145, 0.7134], ["O", 0.8391, 0.8465, 0.3758], ["O", 0.0932, 0.0695, 0.7476], ["Al", 0.9673, 0.0064, 0.383], ["O", 0.0378, 0.4823, 0.3755], ["O", 0.3001, 0.3105, 0.6853], ["O", 0.6542, 0.9679, 0.6945], ["O", 0.8526, 0.2684, 0.31], ["Al", 0.7648, 0.4108, 0.5044], ["O", 0.0958, 0.4678, 0.7021], ["Al", 0.5408, 0.5741, 0.3783], ["Zr", 0.7539, 0.2915, 0.8001], ["O", 0.7031, 0.5158, 0.897], ["Zr", 0.2346, 0.5438, 0.3791], ["O", 0.5885, 0.889, 0.7988], ["O", 0.5154, 0.6604, 0.5229], ["O", 0.6364, 0.7043, 0.4299], ["O", 0.9609, 0.3735, 0.7851], ["O", 0.6072, 0.2858, 0.502], ["O", 0.4538, 0.4212, 0.3435], ["O", 0.1464, 0.1715, 0.8697], ["O", 0.8726, 0.0858, 0.3785], ["Zr", 0.1236, 0.7932, 0.824], ["Al", 0.1669, 0.1383, 0.4751], ["Al", 0.8359, 0.7102, 0.4082], ["O", 0.9763, 0.6927, 0.4053], ["O", 0.2487, 0.9375, 0.5993], ["O", 0.3888, 0.5334, 0.4087], ["Al", 0.4099, 0.1608, 0.6512], ["O", 0.0888, 0.9564, 0.3951], ["Zr", 0.592, 0.5449, 0.5512], ["O", 0.7838, 0.1618, 0.7489], ["O", 0.2341, 0.002, 0.8148], ["O", 0.4433, 0.8536, 0.3444], ["O", 0.9367, 0.1837, 0.5351], ["O", 0.8916, 0.0043, 0.8222], ["O", 0.1597, 0.3435, 0.3527], ["Zr", 0.6765, 0.4371, 0.6831], ["Zr", 0.5822, 0.485, 0.8382], ["O", 0.9986, 0.2072, 0.7031], ["O", 0.4255, 0.4672, 0.8727], ["Zr", 0.7604, 0.9883, 0.7672], ["Al", 0.2092, 0.6616, 0.4886], ["O", 0.5724, 0.7084, 0.3331], ["O", 0.8284, 0.8807, 0.7272], ["O", 0.2922, 0.7045, 0.425], ["O", 0.0649, 0.8824, 0.8866], ["O", 0.2712, 0.0704, 0.4614], ["O", 0.7546, 0.3314, 0.7209], ["O", 0.7213, 0.4344, 0.8069], ["Al", 0.8304, 0.5177, 0.8647], ["O", 0.0151, 0.0868, 0.4466], ["Al", 0.2916, 0.3162, 0.3602], ["Al", 0.6409, 0.4342, 0.4244], ["O", 0.8605, 0.3915, 0.872], ["O", 0.354, 0.604, 0.7713], ["Al", 0.4415, 0.7456, 0.5558], ["Zr", 0.454, 0.1407, 0.4559], ["Al", 0.9714, 0.3436, 0.8583], ["O", 0.7412, 0.9107, 0.5085], ["O", 0.3994, 0.7797, 0.6937], ["O", 0.6927, 0.1125, 0.4875], ["O", 0.4355, 0.9958, 0.412], ["Zr", 0.2707, 0.3358, 0.841], ["O", 0.5821, 0.8126, 0.6014], ["O", 0.3193, 0.1772, 0.6006], ["O", 0.3868, 0.2746, 0.8074], ["Al", 0.4024, 0.9721, 0.3378], ["O", 0.2751, 0.2719, 0.4284], ["Al", 0.8627, 0.7073, 0.5391], ["Al", 0.1831, 0.0223, 0.3355], ["O", 0.2498, 0.9326, 0.3241], ["Zr", 0.8339, 0.0871, 0.4666], ["O", 0.7884, 0.6127, 0.7124], ["O", 0.0455, 0.0361, 0.3158], ["O", 0.136, 0.4194, 0.8545], ["Al", 0.948, 0.3161, 0.717], ["O", 0.3208, 0.8328, 0.8517], ["O", 0.4028, 0.4405, 0.5565], ["Zr", 0.0584, 0.0109, 0.8319], ["O", 0.8343, 0.3421, 0.5408], ["Zr", 0.0321, 0.3776, 0.5184], ["Zr", 0.4977, 0.2747, 0.3164], ["O", 0.5483, 0.4904, 0.7438], ["O", 0.5384, 0.4572, 0.47], ["O", 0.3128, 0.6098, 0.3117], ["O", 0.7973, 0.4497, 0.4361], ["Zr", 0.1825, 0.5577, 0.6286], ["O", 0.1137, 0.3509, 0.5956], ["Zr", 0.1178, 0.989, 0.6016], ["Zr", 0.6996, 0.6886, 0.7425], ["Zr", 0.3965, 0.4979, 0.7154], ["O", 0.6308, 0.3894, 0.2683], ["Al", 0.4522, 0.8577, 0.4202], ["O", 0.8743, 0.5402, 0.64], ["O", 0.1905, 0.4562, 0.4705], ["Zr", 0.2653, 0.316, 0.6032], ["Al", 0.6836, 0.8203, 0.3777], ["O", 0.2179, 0.3602, 0.7639], ["Zr", 0.3795, 0.12, 0.7695], ["O", 0.5886, 0.4748, 0.6241], ["O", 0.8521, 0.1861, 0.8597], ["Al", 0.0022, 0.7011, 0.6383], ["O", 0.4535, 0.0511, 0.525], ["Al", 0.738, 0.8653, 0.5763], ["O", 0.5576, 0.6899, 0.7002], ["O", 0.3882, 0.8411, 0.5934], ["Al", 0.9883, 0.9097, 0.7237], ["O", 0.764, 0.5429, 0.5301], ["O", 0.0018, 0.7654, 0.5736], ["O", 0.7439, 0.7244, 0.5702], ["O", 0.5469, 0.2831, 0.3963], ["O", 0.9807, 0.6452, 0.8546], ["Al", 0.8661, 0.4054, 0.6102], ["O", 0.0095, 0.8364, 0.78], ["O", 0.8821, 0.2904, 0.6513], ["Zr", 0.9407, 0.1586, 0.6166], ["O", 0.3964, 0.9491, 0.749], ["O", 0.6894, 0.3022, 0.6202], ["O", 0.6966, 0.5694, 0.3832], ["O", 0.728, 0.1007, 0.6043], ["O", 0.8975, 0.7763, 0.4747], ["Zr", 0.1622, 0.5117, 0.7792], ["O", 0.1026, 0.1375, 0.6353], ["Al", 0.5507, 0.8161, 0.6697], ["O", 0.0263, 0.8547, 0.6658], ["O", 0.6227, 0.8988, 0.4152], ["Zr", 0.3403, 0.4233, 0.479], ["O", 0.2175, 0.8149, 0.4979], ["O", 0.2062, 0.2567, 0.5231], ["O", 0.1521, 0.7106, 0.6538], ["O", 0.2948, 0.1859, 0.3276], ["Zr", 0.6378, 0.1578, 0.5534], ["Zr", 0.095, 0.8688, 0.4625], ["O", 0.509, 0.2555, 0.7041], ["H", 0.6919, 0.3878, 0.2445], ["H", 0.7681, 0.2041, 0.3013], ["H", 0.0339, 0.0708, 0.2832], ["H", 0.5945, 0.8118, 0.2313], ["H", 0.9926, 0.815, 0.9044], ["H", 0.3668, 0.8956, 0.8788], ["H", 0.5497, 0.0682, 0.8106], ["H", 0.8722, 0.1188, 0.8543]]}, "definitions": "The barrier for holes is the channel's valence edge less the insulator's, and that for electrons is the insulator's conduction edge less the channel's. By our own rule, the glass's valence edge passes over one filled level for every 20 anions, which in oxides usually puts it 0.2 to 0.7 eV under the highest, and with nitrogen can put it further. Its conduction edge passes over up to as many empty levels that are spread over fewer than ten atoms.", "run_times": ["r²SCAN and HSE06 on the channel in our DFT code, 2 runs (3 to 12 atoms): 17 to 235 s each on 16 vCPUs (AMD EPYC, Intel Xeon).", "melt, quench and vibrations of the glass with PET-MAD, 6 runs (110 atoms): 1,083 to 4,447 s each on 4 vCPUs (AMD EPYC, Intel Xeon).", "r²SCAN relaxation of the glass in our DFT code, 6 runs (110 atoms): 102 to 348 s each on 16 vCPUs (AMD EPYC, Intel Xeon).", "levels of the glass in our DFT code, once with HSE06 and twice with dielectric-dependent PBE0, 6 runs (110 atoms): 188 to 1,112 s each on 16 vCPUs (AMD EPYC, Intel Xeon).", "melt and quench of the film with PET-MAD, 16 runs (166 atoms): 1,392 to 5,990 s each on 4 vCPUs (AMD EPYC, Intel Xeon).", "relaxation of the sheet on the film with PET-MAD and D3, 16 runs (202 atoms): 452 to 1,607 s each on 4 vCPUs (AMD EPYC).", "r²SCAN+rVV10 relaxation of the stack in our DFT code, 16 runs (202 atoms): 108 to 509 s each on 16 vCPUs (AMD EPYC, Intel Xeon)."]}